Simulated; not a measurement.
{"fragment": "CH3C(CH2)NH2", "formula": "C3H7N", "face": "NiAl(110)", "about": "Part of a network of reactions for the thermal atomic layer deposition of NiAl on itself. The slab was cut from the crystal at rev-vdW-DF2's lattice (a = 2.881 Å), and is 6.2 Å thick, with its lowest 50% of atoms held and Al and Ni outermost. In rev-vdW-DF2 it had the lowest surface energy of 8 endings of 5 low-index faces that aren't polar, each in its smallest cell, at chemical potentials midway between those of the film's equilibria with its two neighbouring solids. In rev-vdW-DF2's tests of this slab with Cl, CO and an adatom, a finer k-mesh than the energies' moved an energy of adsorption by up to 0.02 eV (1.2%), a wider cell (where the site was the same) by 0.01 eV (1.1%), and more held layers by 0.04 eV (2.9%), where the percentages are of those energies' mean size.", "method": "Plane-wave PAW DFT. rev-vdW-DF2 made the structures and vibrations, from starts that learned potentials proposed, and r²SCAN+rVV10, optB88-vdW and RPBE are single points on those structures. optB88-vdW is close kin to rev-vdW-DF2, so their agreement shows little, and RPBE has no dispersion, so it binds large fragments too weakly. A star marks what is adsorbed. Each fragment is alone in its cell on a clean face, where a film that grows is crowded and rough. Energies are electronic, with no zero-point energy unless they say so. The slab is Al32Ni32, with its lowest 32 atoms held, in a cell of 0.94 nm² by 22.5 Å, with a dipole correction. Its k-mesh is 2×2 shifted for structures and 3×3 for energies, which are extrapolated from a Gaussian smearing of 0.2 eV. Each energy had a search for lower electronic states. rev-vdW-DF2's also tested for a magnet, and the other methods have spin only where it found one. Free molecules and solids were relaxed in rev-vdW-DF2 too, in cells and meshes of their own, and each method has one cutoff for them and the slab. Atoms count as bonded within 1.22 times the sum of their covalent radii plus 0.1 Å, and hollows of different stacking aren't told apart. Wavenumbers are with the slab held still, so by the reduced mass the stretch of a bond to one of its atoms is too low, by up to about half where that atom is much the lighter.", "search": "The learned potential PET-MAD relaxed 112 starts, which were made by docking it at random sites. It then tried 64 changes to the lowest. Another learned potential relaxed 144 more starts. DFT relaxed 5 of the proposed structures.", "known_errors": ["Against 9 binding energies of H, O and small molecules on Ru, Rh and Ir, derived from measurements, the mean absolute error was 0.33 eV (29% of the mean size) in rev-vdW-DF2, 0.49 (43%) in r²SCAN+rVV10, 0.33 (29%) in optB88-vdW and 0.29 (25%) in RPBE. In rev-vdW-DF2, all of them were too strong. RPBE's error is mostly that of NH₃ and two alkanes, which it binds too weakly or not at all. In rev-vdW-DF2, 7 differences between them of over 0.2 eV (0.61 on average) were 25% off, and 100% had the right sign. So rev-vdW-DF2 missed our pass mark (0.2 eV and 25%, with differences under 50% off and 85% right in sign). Trends between faces are barely tested. No measured case had a halogen, a precursor or a large ligand, or was on Mo or a compound.", "A random 75 early fragments were searched again, about three times as hard and from another seed. In rev-vdW-DF2 that found a state over 0.1 eV lower (3% of a mean formation energy) in 6 of them, by at most 0.8 eV. The larger ones among them had had about 50 to 65 starts on PET-MAD, where later ones have 112."], "adsorption_energy_eV": {"reaction": "CH3C(CH2)NH2(g) → CH3C(CH2)NH2*", "rev-vdW-DF2": -0.91, "r²SCAN+rVV10": -1.0, "optB88-vdW": -0.97, "RPBE": -0.14, "range": "0.86 eV, 114% of their mean size (0.09 eV without RPBE)", "signs": "agree"}, "formation_energy_eV": {"reaction": "3 CH4(g) + NH3(g) → CH3C(CH2)NH2* + 4 H2(g)", "rev-vdW-DF2": 2.33, "r²SCAN+rVV10": 2.64, "optB88-vdW": 2.25, "RPBE": 3.5, "range": "1.25 eV, 47% of their mean size (0.39 eV without RPBE)", "signs": "agree"}, "desorption": {"about": "Whole, by detailed balance with an ideal gas, assuming that every collision sticks with no barrier, on 15 sites a nm². It may react sooner. The adsorbate's atoms vibrate harmonically on a rigid slab, with imaginary modes and those under 50 cm⁻¹ raised to that, which understates the entropy of what is loosely bound.", "°C": [200, 300, 400], "rev-vdW-DF2_zero_point_change_on_adsorbing_eV": 0.05, "free_energy_of_adsorption_at_10_Pa_eV": {"rev-vdW-DF2": [0.37, 0.62, 0.87], "r²SCAN+rVV10": [0.27, 0.52, 0.77], "optB88-vdW": [0.31, 0.56, 0.81]}, "log10_rate_constant_per_s": {"rev-vdW-DF2": [7.9, 9.4, 10.4], "r²SCAN+rVV10": [6.9, 8.6, 9.7], "optB88-vdW": [7.3, 8.9, 10.0], "range": [1.0, 0.8, 0.7]}, "unbound_at_this_structure_or_too_weakly_bound_for_a_rate_in": ["RPBE"]}, "in_rev-vdW-DF2": {"bonded": "N to 1 Al", "bonds_to_the_slab_Å": {"N9–Al(s)": [2.2]}, "own_bonds_Å": {"C1–C4": 1.34, "C4–C5": 1.49, "C4–N9": 1.44}, "bader_charge_e": -0.07, "bader_charges_e": {"C1": -0.06, "C4": 0.26, "C5": 0.02, "N9": -1.19}, "work_function_eV": {"clean": 4.89, "with_it": 3.85}, "largest_move_of_a_slab_atom_Å": 0.16, "wavenumbers_cm-1": "47 50 71 109 113 185 229 391 424 493 588 710 819 838 927 961 997 1027 1123 1274 1358 1395 1412 1427 1570 1652 2860 2952 3041 3060 3152 3319 3405", "poses_and_their_eV_above_it_on_the_structures_mesh": [["N to 1 Al", 0.0], ["N to 1 Al", 0.03], ["C to 1 Al and 1 Ni; C to 1 Ni; N to 1 Al", 0.09]], "structure_Å": "C1 0.00 0.00 3.18; H2 0.78 -0.70 2.87; H3 0.31 0.94 3.63; C4 -1.30 -0.27 3.03; C5 -2.42 0.64 3.38; H6 -2.05 1.56 3.86; H7 -2.97 0.93 2.46; H8 -3.15 0.16 4.05; N9 -1.72 -1.48 2.35; H10 -2.65 -1.79 2.65; H11 -1.05 -2.25 2.47; Al(s) -1.82 -1.38 0.16"}, "run_times": ["a search for a fragment's poses with the learned potential PET-MAD (75 atoms): 330 s on 16 vCPUs (AMD EPYC).", "relaxations with a learned potential, and not DFT (75 atoms): 15 s on one shared H100.", "rev-vdW-DF2 relaxation of a slab, 6 runs (64 to 75 atoms): 23 to 221 s each on 16 vCPUs (AMD EPYC, Intel Xeon).", "rev-vdW-DF2 single point on a slab, with a search for lower electronic states, 3 runs (64 to 75 atoms): 11 to 148 s each on 16 vCPUs (AMD EPYC).", "r²SCAN+rVV10 single point on a slab, with a search for lower electronic states, 2 runs (64 to 75 atoms): 71 to 125 s each on 16 vCPUs (AMD EPYC, Intel Xeon).", "optB88-vdW single point on a slab, with a search for lower electronic states, 2 runs (64 to 75 atoms): 18 to 138 s each on 16 vCPUs (AMD EPYC, Intel Xeon).", "RPBE single point on a slab, with a search for lower electronic states, 2 runs (64 to 75 atoms): 17 to 20 s each on 16 vCPUs (AMD EPYC).", "rev-vdW-DF2 force constants of an adsorbate by finite differences in the DFT code, 2 runs (75 atoms): 302 to 363 s each on 16 vCPUs (AMD EPYC)."]}